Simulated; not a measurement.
{"material": "amorphous SiO₂/largely crystalline HfO₂ with an oxide layer of 50% Ge and 50% Li, at 3.6×10¹⁴ cations/cm²", "family": "thinner and thicker dipole layers between amorphous silica and largely crystalline hafnia", "design": {"dopant": "Li", "codopant": "Ge", "share": 50, "cations": 4}, "added_cations_1e14_per_cm2": {"Ge": 1.81, "Li": 1.81}, "method": "Learned potentials made this structure. NEP89 quenched the two films, and PET-MAD relaxed them, and then, with every mass set to 25 u, melted the middle of the stack at 5000 K, held it at 3200 K for 4.5 ps, cooled it to 1400 K in 9 ps and then to 100 K, and relaxed it. r²SCAN at 500 eV (PAW, Γ point, dipole correction) then relaxed it for up to 12 steps, towards 0.12 eV/Å. Atoms tagged 0 stayed where the potentials put them, and those tagged 2 moved as one body. The undoped stacks' and crystalline oxides' values were calculated beforehand in the DFT code, with the same PAW files. A threshold shift is the vacuum step of a blank, which is the same stack with a layer of HfO₂, less this stack's. The blank's layer has as many cations as this one. What HSE06 adds to the blank is taken from a blank with eight. No cell was tested for whether bonds still join the silica to the hafnia.", "check_against_measurements": "At this dose the method failed its check. With La, Al and Y, mean shifts from the blank were 0.165 V off, where predicting no shift gives 0.166, though the three came out in the measured order. From the stack with no layer, which wasn't the check's zero, they were 0.05 V off. The measured values were interpolated or scaled from other doses, and the other elements and quantities are unchecked at this one. No measured shift was compared for Ge. No measured shift was compared for Li.", "limits": "There is no silicon channel, gate metal or fixed charge, and the layer was put at the interface by hand. The potentials have no explicit long-range electrostatics. PET-MAD's energies favour large dipoles more than r²SCAN's do, so it probably exaggerates differences between layers. The slab's free faces can set its gap. The melt's height is fixed by an assumed volume for each oxide, which the added thickness mostly repeats.", "note": "This is one small glass. Its step scatters from glass to glass by 0.6 to 1.2 V, depending on the layer, so only the mean of many is a prediction. A state's shares are as the DFT code divides it among the atoms, and another division would give other shares.", "zero_of_the_shifts": "The blank only adds HfO₂ to HfO₂, which should shift nothing, yet its vacuum step lies 0.21 ± 0.05 V from that of the stack with no layer, for an unknown cause. So the zero of these shifts is unsure by about that much, and those from the blank were mostly more negative than the measured ones.", "threshold_shift_of_all_cells_V": {"mean": -0.476, "standard_error": 0.076, "cells": 126, "mean_from_the_stack_with_no_layer": -0.257}, "r2SCAN": {"vacuum_step_hafnia_less_silica_eV": -0.703, "slab_gap_eV": 3.795, "highest_filled_state_shares": {"Si": 0.0, "O": 0.95, "Hf": 0.05, "Ge": 0.0, "Li": 0.0}, "lowest_empty_state_shares": {"Si": 0.0, "O": 0.42, "Hf": 0.58, "Ge": 0.0, "Li": 0.0}, "threshold_shift_V": -0.618, "largest_force_left_eV_per_angstrom": 0.094, "dopants": {"Ge": {"effective_coordination_number": 3.98, "oxygen_bond_angstrom": 1.754, "share_of_its_oxygens_on_Si": 0.5, "share_of_its_oxygens_on_Hf": 0.5}, "Li": {"effective_coordination_number": 2.86, "oxygen_bond_angstrom": 1.942, "share_of_its_oxygens_on_Si": 0.83, "share_of_its_oxygens_on_Hf": 0.67}}, "Si_O_Si_bridges": 41, "oxygens_on_one_Si": 14, "O_O_bonds": 0}, "structure_from_the_learned_potentials": {"cell_angstrom": [10.5, 10.5, 27.0], "elements": "Si Si O O O O Si Si O Si Si Si O O Si O O O O O Si Si Si O Si Si O O Si Si O Si O O O O O Si Si O O O O O O O O O O O Si O Si O O O Si O O O Si O O O O O O O O Si Si O O O O O Hf Hf Hf O O O Hf O O O O O Hf O Hf O Hf O O O O Hf O O Hf O Hf Hf Hf O O Hf Hf O Hf O O O O O Hf O O O O O Hf Hf Hf O Hf O Hf O O O O O O Hf O O O O O Hf O Hf O O Ge Li Li O O O Ge", "tags": "111011101000100000101010100111110001000011100110010010100101111001100101112111111212122221212121122212221112112222121112212121122211112222221121111111111", "positions_angstrom": [[0.417, 3.211, 11.367], [8.146, 1.036, 9.049], [1.927, 5.711, 9.435], [2.651, 1.291, 7.091], [7.844, 0.815, 14.529], [10.033, 9.502, 11.7], [7.896, 9.675, 14.337], [8.625, 1.405, 5.982], [7.629, 4.693, 11.405], [2.862, 2.906, 7.022], [1.826, 6.92, 8.374], [10.411, 3.842, 5.932], [4.773, 6.942, 12.193], [6.499, 3.457, 7.255], [7.624, 4.631, 7.299], [4.256, 3.054, 6.1], [7.015, 5.874, 6.475], [8.949, 10.359, 5.559], [9.242, 7.304, 12.25], [7.37, 8.236, 5.433], [0.097, 0.294, 10.838], [3.783, 0.12, 7.129], [2.716, 4.358, 9.838], [3.461, 9.398, 6.097], [8.536, 8.576, 11.602], [7.291, 8.768, 8.64], [8.755, 1.414, 7.625], [10.0, 2.522, 14.567], [8.422, 2.349, 14.601], [8.214, 3.948, 10.097], [7.624, 9.386, 12.707], [4.298, 5.386, 12.377], [2.096, 7.242, 5.228], [6.136, 8.044, 7.749], [7.091, 1.838, 5.495], [1.788, 3.257, 10.552], [9.135, 4.276, 6.845], [0.604, 6.722, 5.716], [6.324, 7.329, 6.286], [3.176, 3.6, 8.48], [3.324, 5.367, 13.659], [0.039, 1.664, 11.685], [9.804, 3.866, 10.389], [7.843, 4.937, 8.863], [9.776, 2.42, 5.35], [7.78, 8.312, 10.171], [1.672, 8.318, 9.172], [1.421, 3.504, 6.515], [3.222, 7.095, 7.551], [7.674, 2.4, 9.835], [3.409, 7.758, 6.073], [8.639, 8.682, 7.68], [7.131, 4.376, 12.91], [4.869, 7.239, 5.564], [3.752, 9.113, 10.844], [10.0, 7.893, 5.451], [8.78, 8.806, 6.032], [1.59, 0.078, 10.268], [7.026, 10.352, 8.887], [7.64, 2.839, 13.197], [10.288, 6.333, 15.913], [7.782, 5.282, 14.063], [0.1, 6.461, 14.339], [5.224, 0.85, 6.904], [3.758, 9.966, 8.59], [10.438, 4.818, 16.424], [3.837, 4.776, 10.931], [0.204, 5.249, 5.095], [0.657, 6.54, 7.333], [2.683, 9.487, 9.715], [5.748, 2.313, 6.383], [9.429, 0.376, 9.754], [8.733, 6.719, 16.327], [6.947, 1.558, 17.838], [7.68, 2.234, 21.9], [7.66, 3.128, 15.804], [4.0, 5.582, 15.545], [1.54, 4.089, 17.483], [2.344, 7.477, 17.754], [3.476, 7.578, 16.013], [2.117, 1.769, 13.618], [2.43, 5.739, 21.893], [8.201, 7.555, 18.144], [10.122, 2.237, 21.842], [6.574, 8.76, 18.123], [7.682, 5.733, 21.895], [2.423, 9.238, 21.897], [10.075, 7.49, 19.886], [8.826, 7.486, 21.472], [6.738, 9.125, 15.27], [6.24, 9.234, 20.372], [1.376, 2.254, 18.316], [8.827, 0.483, 21.474], [0.684, 7.597, 16.498], [7.353, 3.981, 20.083], [4.594, 0.075, 16.369], [2.062, 0.516, 16.302], [3.574, 0.485, 21.473], [4.826, 0.484, 19.888], [7.355, 0.482, 20.086], [0.369, 9.807, 16.281], [4.826, 7.483, 19.886], [3.574, 7.487, 21.47], [3.576, 3.986, 21.474], [8.688, 0.649, 18.131], [1.266, 9.361, 18.208], [0.57, 4.035, 12.768], [0.99, 5.739, 20.366], [5.23, 8.647, 16.546], [5.367, 4.154, 16.077], [6.24, 5.733, 20.371], [7.354, 7.485, 20.084], [4.826, 3.984, 19.889], [10.077, 0.485, 19.887], [1.392, 9.548, 14.461], [10.123, 5.738, 21.84], [0.387, 8.202, 13.364], [4.852, 1.728, 14.531], [4.053, 2.215, 17.664], [2.104, 7.49, 20.078], [2.105, 0.488, 20.081], [4.112, 9.47, 13.571], [6.239, 2.231, 20.373], [5.546, 2.104, 16.408], [0.987, 9.239, 20.367], [9.858, 1.008, 16.69], [3.086, 0.5, 18.004], [10.118, 9.239, 21.842], [0.99, 2.238, 20.369], [2.429, 2.238, 21.898], [2.097, 3.75, 15.513], [3.745, 8.997, 18.087], [7.102, 5.829, 18.094], [3.122, 5.428, 17.322], [4.865, 9.234, 21.84], [8.827, 3.983, 21.47], [4.871, 2.234, 21.846], [4.872, 5.738, 21.846], [7.675, 9.234, 21.905], [2.105, 3.987, 20.083], [1.056, 5.89, 18.398], [7.149, 5.2, 16.11], [10.076, 3.984, 19.884], [3.242, 0.456, 14.602], [2.02, 7.729, 12.418], [9.405, 9.187, 14.705], [3.666, 8.297, 12.377], [6.186, 1.458, 13.299], [9.508, 5.632, 13.076], [5.764, 6.633, 15.755], [9.104, 9.289, 17.632], [5.536, 4.443, 12.866], [1.142, 3.072, 14.204]]}, "structure_after_r2SCAN": {"cell_angstrom": [10.5, 10.5, 27.0], "elements": "Si Si O O O O Si Si O Si Si Si O O Si O O O O O Si Si Si O Si Si O O Si Si O Si O O O O O Si Si O O O O O O O O O O O Si O Si O O O Si O O O Si O O O O O O O O Si Si O O O O O Hf Hf Hf O O O Hf O O O O O Hf O Hf O Hf O O O O Hf O O Hf O Hf Hf Hf O O Hf Hf O Hf O O O O O Hf O O O O O Hf Hf Hf O Hf O Hf O O O O O O Hf O O O O O Hf O Hf O O Ge Li Li O O O Ge", "tags": "111011101000100000101010100111110001000011100110010010100101111001100101112111111212122221212121122212221112112222121112212121122211112222221121111111111", "positions_angstrom": [[0.312, 3.066, 11.338], [8.186, 0.979, 9.04], [1.916, 5.707, 9.435], [2.651, 1.291, 7.091], [7.535, 0.342, 14.511], [9.902, 9.322, 11.678], [7.628, 9.205, 14.306], [8.625, 1.405, 5.982], [7.476, 4.435, 11.44], [2.862, 2.906, 7.022], [1.826, 6.92, 8.374], [10.411, 3.842, 5.932], [4.629, 6.609, 12.275], [6.499, 3.457, 7.255], [7.624, 4.631, 7.299], [4.256, 3.054, 6.1], [7.015, 5.874, 6.475], [8.949, 10.359, 5.559], [9.112, 7.033, 12.073], [7.37, 8.236, 5.433], [0.038, 0.105, 10.831], [3.783, 0.12, 7.129], [2.619, 4.299, 9.821], [3.461, 9.398, 6.097], [8.431, 8.37, 11.553], [7.291, 8.768, 8.64], [8.755, 1.414, 7.625], [9.731, 2.013, 14.468], [8.147, 1.864, 14.552], [8.154, 3.888, 10.084], [7.429, 9.028, 12.655], [4.147, 5.053, 12.4], [2.096, 7.242, 5.228], [6.136, 8.044, 7.749], [7.091, 1.838, 5.495], [1.65, 3.19, 10.473], [9.135, 4.276, 6.845], [0.604, 6.722, 5.716], [6.324, 7.329, 6.286], [3.176, 3.6, 8.48], [3.099, 4.932, 13.602], [-0.097, 1.519, 11.58], [9.732, 3.861, 10.425], [7.843, 4.937, 8.863], [9.776, 2.42, 5.35], [7.701, 8.21, 10.113], [1.616, 8.338, 9.093], [1.421, 3.504, 6.515], [3.222, 7.095, 7.551], [7.69, 2.332, 9.8], [3.409, 7.758, 6.073], [8.639, 8.682, 7.68], [6.934, 3.938, 12.888], [4.869, 7.239, 5.564], [3.7, 8.814, 10.79], [10.0, 7.893, 5.451], [8.78, 8.806, 6.032], [1.587, -0.062, 10.383], [7.026, 10.352, 8.887], [7.381, 2.379, 13.136], [9.986, 5.812, 15.793], [7.585, 4.806, 14.064], [-0.208, 6.055, 14.224], [5.224, 0.85, 6.904], [3.758, 9.966, 8.59], [10.217, 4.28, 16.218], [3.764, 4.573, 10.903], [0.204, 5.249, 5.095], [0.657, 6.54, 7.333], [2.682, 9.414, 9.708], [5.748, 2.313, 6.383], [9.458, 0.216, 9.657], [8.443, 6.146, 16.294], [6.592, 1.028, 17.822], [7.294, 1.62, 21.822], [7.386, 2.625, 15.76], [3.663, 4.99, 15.536], [1.216, 3.517, 17.436], [2.015, 6.878, 17.696], [3.144, 6.974, 15.962], [1.8, 1.27, 13.582], [2.044, 5.125, 21.816], [7.892, 6.961, 18.104], [9.735, 1.623, 21.765], [6.221, 8.141, 18.032], [7.296, 5.119, 21.817], [2.037, 8.624, 21.819], [9.689, 6.876, 19.808], [8.44, 6.872, 21.394], [6.458, 8.593, 15.19], [5.853, 8.62, 20.294], [0.962, 1.679, 18.244], [8.441, -0.131, 21.397], [0.371, 7.046, 16.438], [6.966, 3.367, 20.005], [4.275, -0.475, 16.318], [1.723, -0.021, 16.28], [3.187, -0.129, 21.395], [4.439, -0.13, 19.81], [6.969, -0.132, 20.009], [0.049, 9.26, 16.24], [4.44, 6.869, 19.808], [3.187, 6.873, 21.392], [3.19, 3.372, 21.396], [8.335, 0.083, 18.07], [0.923, 8.78, 18.154], [0.43, 3.718, 12.818], [0.604, 5.125, 20.289], [4.91, 8.077, 16.444], [5.054, 3.6, 16.082], [5.854, 5.119, 20.294], [6.968, 6.872, 20.007], [4.439, 3.371, 19.812], [9.691, -0.129, 19.809], [1.148, 9.032, 14.444], [9.736, 5.124, 21.762], [0.219, 7.762, 13.27], [4.544, 1.245, 14.508], [3.676, 1.638, 17.617], [1.717, 6.876, 20.0], [1.719, -0.125, 20.003], [3.851, 9.052, 13.552], [5.853, 1.617, 20.295], [5.199, 1.568, 16.397], [0.601, 8.625, 20.289], [9.486, 0.434, 16.617], [2.75, -0.108, 17.97], [9.732, 8.625, 21.764], [0.604, 1.624, 20.291], [2.042, 1.624, 21.82], [1.899, 3.222, 15.476], [3.412, 8.406, 17.998], [6.8, 5.233, 18.041], [2.798, 4.865, 17.337], [4.478, 8.62, 21.762], [8.441, 3.369, 21.392], [4.484, 1.62, 21.768], [4.486, 5.124, 21.768], [7.289, 8.621, 21.827], [1.718, 3.374, 20.005], [0.659, 5.292, 18.315], [6.84, 4.656, 16.07], [9.69, 3.37, 19.806], [2.931, -0.017, 14.598], [1.843, 7.368, 12.252], [9.14, 8.703, 14.644], [3.489, 7.936, 12.294], [5.881, 0.997, 13.282], [9.155, 5.331, 12.935], [5.438, 6.064, 15.696], [8.752, 8.718, 17.602], [5.344, 4.044, 12.843], [0.873, 2.61, 14.17]]}, "run_times": ["melt and quench of 2 cells with the learned potential PET-MAD, 64 runs (153 atoms): 1,897 to 5,195 s each on 4 vCPUs (AMD EPYC, Intel Xeon).", "r²SCAN relaxation, 127 runs (153 atoms): 91 to 842 s each on 16 vCPUs (AMD EPYC, Intel Xeon).", "HSE06 single point, 4 runs (153 atoms): 380 to 517 s each on 16 vCPUs (AMD EPYC)."]}